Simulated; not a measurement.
{"formula": "K3Ag2MnBr9", "space_group": "P-3m1", "property": "orbital make-up of the electronic states", "method": {"name": "r²SCAN+U+rVV10 (U = 1.7 eV on Mn), with Löwdin's projections of the states", "program": "our DFT code", "known_error": "In our tests on eleven compounds of Cr to Ni, VASP's U, which acts on other orbitals than our DFT code's, gave the d states 1 to 9 points more of the valence edge, in one made the lowest empty state another band's, and moved the d states' centre up by up to 0.4 eV and the anion's p down by up to 0.6 in the five where those were compared, while another choice of orbitals often changes a share by 10 to 60% of itself."}, "notes": ["Our DFT code projects the states on free atoms' orbitals, made orthogonal by Löwdin's method, and our own script averages over energy, so counts and shares are approximate.", "A shell's centre is the mean energy of the middle 80% of its filled states, over all its element's atoms, and its marks are the means around their 10% and 90% points. Its count includes its share of the bonds, so a formally empty shell has one too.", "Energies are from the Fermi level, and states are counted down to −12 eV, or −17 for K 3p and Br 4p. A shell may have gaps between its marks, so its centre is a mean and needn't be a level. Weight in a distant band can pull a mark far out, and the centre too.", "The U lowers the filled states of the shell that it acts on and raises the empty ones, so these figures depend on its size.", "Densities of states are of both spins, and are converged to about 5%, except beside narrow peaks and in dips. Those at the Fermi level are averaged over about 0.1 eV, so beside a steep edge they take in its tail.", "The empty d shell of K isn't projected on, though those of Ca, Sr and Ba are. So the other atoms' figures take in part of that weight, and can read up to about a fifth higher than they would beside one of those three.", "The rest of the states lies in shells that aren't named, such as most elements' outer s, or in no orbital, as between the atoms. Most metals' empty p shells aren't projected on, so their neighbours' counts and shares take in part of that weight.", "These states are calculated without spin–orbit coupling, which would split Br 4p.", "The remaining notes are on the crystal's structure and ground state.", "r²SCAN+U+rVV10 can choose the wrong magnetic order, or give one to a crystal that really has none."], "caution": "The crystal's structure or ground state is in some doubt; see the notes after the results.", "values": {"filled_shells": {"K 3p": {"electrons_per_atom": 6.0, "centre_eV": -13.15, "lower_mark_eV": -13.2, "upper_mark_eV": -13.1}, "Ag 4d": {"electrons_per_atom": 9.6, "centre_eV": -3.68, "lower_mark_eV": -4.9, "upper_mark_eV": -1.7}, "Mn 3d": {"electrons_per_atom": 5.2, "centre_eV": -3.91, "lower_mark_eV": -4.8, "upper_mark_eV": -1.8}, "Br 4p": {"electrons_per_atom": 5.6, "centre_eV": -2.18, "lower_mark_eV": -4.5, "upper_mark_eV": -0.9}}, "states_at_the_fermi_level_per_eV_per_atom": 0.26, "mean_states_per_eV_per_atom_in_ranges_from_the_fermi_level": {"−1.5 to 0 eV": 0.88, "−0.3 to 0 eV": 0.22, "0 to 0.3 eV": 0.23, "0 to 1.5 eV": 0.089}, "shares_at_the_fermi_level_percent": {"Br 4p": 68, "Ag 4d": 26, "Mn 3d": 3, "the rest": 3}, "states_at_the_fermi_level_per_eV_per_atom_of_its_element": {"Ag 4d": 0.51, "Mn 3d": 0.13, "Br 4p": 0.29}}, "structure": {"cell": {"a": 7.479, "c": 9.215}, "sites": [["K", "1a", 0, 0, 0], ["K", "2d", "1/3", "2/3", 0.33], ["Ag", "2d", "1/3", "2/3", 0.8331], ["Mn", "1b", 0, 0, 0.5], ["Br", "3e", 0.5, 0, 0], ["Br", "6i", 0.1637, 0.8363, 0.6619]], "relaxed_in": "r²SCAN+U+rVV10 (U = 1.7 eV on Mn)", "starting_structure": "a calculated one from the Alexandria database"}, "ground_state": {"method": "r²SCAN+U+rVV10", "program": "our DFT code", "energy_above_hull_meV_per_atom": 40, "magnetic_order": "antiferromagnetic"}, "notes_on_the_results": {"notes": ["Within 1.5 eV of the Fermi level the density of states, per eV and atom and averaged over about 0.1 eV, is highest (2.04) at −1.40 eV. It stays above half of that from −2.28 to −0.88 eV, which reaches beyond those 1.5 eV. Within 1.5 eV of the Fermi level it is lowest (0.000) at the upper end of that range.", "The remaining notes are on the crystal's structure and ground state.", "The electrons with a U may settle in several states, and this is the lowest that a search found in this cell.", "The ground state's Fermi level lies about 0.6 eV below a gap of about 2.2 eV, with 4 holes between them for every 30 atoms.", "The crystal comes out as a metal with its U, which suits insulators: a U favours moments, and an order of charges or orbitals that would open a gap can be missed."]}, "run_times": {"this_property": ["Our DFT code, r²SCAN+U+rVV10 single point with density of states (30 atoms, 108 k-points, 400-point k-mesh for the density of states, spin-polarised): 3.1 min on 16 vCPUs (Intel Xeon)."]}}